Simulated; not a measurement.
{"formula": "Bi6TeO12", "space_group": "R-3", "property": "point defect", "of": {"defect": "F on O's site", "site": ["O", "18f", 0.039, 0.2019, 0.3902]}, "method": {"name": "r²SCAN+rVV10 supercell at one k-point, searched from several starting structures in PBEsol, corrected for its size, and set against HSE06's band edges", "program": "VASP 6.6.1, with our DFT code for the band edges and the permittivity, and pydefect 0.10.1 for the correction", "known_error": "Twenty donors' levels were 0.15 eV from measured ones on average, but the seven deeper than 0.1 eV were 0.4 off and the worst 1.4; formation energies were 0.5 eV off for Schottky and Frenkel pairs, nearly all in halides, and a like calculation of neutral oxygen vacancies was 0.8 eV off."}, "notes": ["Charges from +1 to −1 were calculated, in a supercell of 76 atoms whose images lie 10.4 Å apart. There, at one mean-value k-point, away from Γ, VASP relaxed twelve defect structures with PBEsol, and then, with r²SCAN+rVV10, the best at each charge that the defect held. A relaxation stops, often at its first step in the second functional, once it is predicted to gain under 4 meV more in the first or 8 meV in the second, and that gain is counted. One that runs out of steps may have up to 50 meV left. The size correction (after Kumagai and Oba) uses a static permittivity of 21 to 40 by axis. Of two sites it is on the one that is lowest at a charge of +1, by 0.22 eV in PBEsol. Its other charges were started only there, and on another site its levels may differ.", "Only the nearest neighbours are listed, so longer bonds may be left out. In such a compound of Bi, HSE06's gap may be too wide as well as too narrow, and the levels' depths err with it. The edges' error also passes into the formation energies of charged states, and of those with a shallow or localised carrier.", "The remaining notes are on the crystal's structure and ground state.", "Without spin–orbit coupling, a wide gap in r²SCAN+rVV10 of an oxide of Bi is typically within about 10% of the measured edge of absorption.", "With spin–orbit coupling a gap in r²SCAN+rVV10 is usually too narrow, so it needn't be nearer the real one than the gap without."], "structure": {"cell": {"a": 10.41, "c": 9.317}, "sites": [["Bi", "18f", 0.0465, 0.2393, 0.6558], ["Te", "3a", 0, 0, 0], ["O", "18f", 0.0428, 0.172, 0.8845], ["O", "18f", 0.039, 0.2019, 0.3902]], "relaxed_in": "r²SCAN+rVV10", "starting_structure": "a calculated one from the Open Quantum Materials Database"}, "values": {"host_band_gap_eV": 3.52, "stable_charges": [1, -1], "transition_levels": [{"charges": "+1/-1", "above_valence_band_eV": 2.3, "below_conduction_band_eV": 1.23}], "formation_energy_with_fermi_level_at_valence_band_top_eV": {"+1": -1.44, "-1": 3.15}, "formation_energy_with_fermi_level_in_mid_gap_eV": 0.32, "growth_for_these_energies": {"favours_the_defect": "most", "chemical_potentials_from_elements_at_0_K_eV": {"F": -3.54, "O": -1.74}, "in_equilibrium_with": ["the phases into which the crystal would decompose, in its place", "solid Bi₂O₃ from the Materials Project", "solid Bi₆Te₂O₁₅", "solid BiOF from the Materials Project", "solid Bi₂O₂(TeO₃) from the Materials Project"]}}, "ground_state": {"method": "r²SCAN+rVV10", "program": "our DFT code", "energy_above_hull_meV_per_atom": 17, "magnetic_order": "none"}, "notes_on_the_results": {"notes": ["Aligned by the mean electrostatic potential, HSE06's valence-band top lies 0.46 eV below r²SCAN+rVV10's, and its conduction-band bottom 0.27 eV above r²SCAN+rVV10's, whose gap is 2.79 eV with the supercell's settings. These values leave out spin–orbit coupling, which narrows the ground state's gap by 0.23 eV. Unless it is said below, a deep level stays put while those edges move, so its depth changes by that edge's shift.", "The level (+1/−1) takes more than one electron at once (negative U), and there the charge 0 lies 0.45 eV higher with its electron self-trapped (and its self-interaction taken out).", "At a charge of +1, it has 4 Bi at 2.34 to 2.72 Å and 3 O at 2.78 to 2.85 Å, where O had 4 Bi at 2.17 to 2.67 Å and 3 O at 2.81 to 2.90 Å. At a charge of −1, it has 4 Bi at 2.33 to 2.69 Å and 2 O at 2.81 Å, where O had 4 Bi at 2.17 to 2.67 Å and 2 O at 2.81 Å.", "These energies put the crystal 17 meV per atom above its competing phases of other formulas, which is within the functional's error, so it is taken as level with them, which narrows the chemical potentials' range or fixes them.", "The following capture's numbers are only for information, and aren't settled, since one of its two states is never stable. At a charge of 0 the defect can capture a hole from the valence-band top, which frees 2.75 eV. The atoms then move, by 2.0 amu^½ Å in mass-weighted distance, and give 1.08 eV to phonons, so the emission peaks at 1.67 eV. Of that relaxation, 0.20 eV is the correction for the cell's size, mostly for the ions' polarisation beyond it. The motion and its forces are only those within the cell. By the forces that set off that motion, the phonons' mean energy is 66 meV, and so the Huang–Rhys factor is 16. That makes the band 0.63 eV wide at half its height in the cold, and 0.68 eV at 300 K. The two states' parabolas cross 0.65 eV up, which is the classical barrier to capture without light. Any error in HSE06's gap passes into these energies. This capture is at the level (+1/0), 2.75 eV above the valence-band top and 0.77 eV below the conduction-band bottom. That isn't among the levels above, since the state at a charge of 0 misses being stable by 0.45 eV where it comes nearest. In that state the electron traps itself. 22% of its orbital is on one Te, with 51% in all on six O nearby. The Te's 6 bonds to O, of 1.93 to 1.97 Å, lengthen by between 0.06 and 0.17 Å.", "With the Fermi level at the valence-band top, the formation energy is 1.31 eV at a charge of 0. By these runs that charge is never stable.", "F₂ and O₂ are taken as no richer than at 1000 K and 1 bar, and all else is at 0 K. With the Fermi level less than 1.44 eV above the valence-band top, or less than 0.37 eV below the conduction-band bottom, its energy is below zero, so it would form until it had pushed the Fermi level back."]}, "run_times": {"this_property": ["Our DFT code, r²SCAN single point (19 atoms, 54 k-points): 9 s on 4 vCPUs (AMD EPYC).", "Our DFT code, r²SCAN single point (19 atoms, 144 k-points): 9 s on 16 vCPUs (AMD EPYC).", "Our DFT code, r²SCAN single point with band energies, 3 runs (19 atoms, 54 k-points): from 9 s (bands at 48 k-points) to 12 s (bands at 68 k-points) on 16 vCPUs (AMD EPYC), summing to 30 s.", "Our DFT code, r²SCAN single point with band energies (19 atoms, 80 k-points, bands at 4 k-points): 12 s on 4 vCPUs (AMD EPYC).", "Our DFT code, HSE06 single point with band energies (19 atoms, 54 k-points, bands at 3 k-points): 1.8 min on 16 vCPUs (AMD EPYC).", "Our DFT code, r²SCAN DFPT Γ-point phonons, permittivity and Born charges with their ground state (19 atoms, 54 k-points, further k-points of its own for the field's response): 49 s on 16 vCPUs (AMD EPYC).", "pydefect, finite-size charge corrections, 18 runs: 2 to 4 s each on 4 vCPUs, summing to 41 s.", "Its runs, timed or not, include those on the perfect crystal, and any on an element, but not those behind its hull of competing phases."]}}